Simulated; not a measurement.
{"stack_from_the_bottom_up": "Si-terminated NiSi2(111) | about 10 Å of melt-quenched TiN | Si-terminated NiSi2(111)", "subject": "The electrical resistance and the adhesion of a thin melt-quenched film between two conductors, as at the floor of a via in a chip's wiring.", "series": ["Conductors on both sides of about 10 Å of melt-quenched TiN (what changes is the conductor)", "Liners between two crystals of Si-terminated NiSi2(111) (what changes is the liner, which is one sheet, a film of about 1 nm, or a few such films)"], "method": {"structure": "Plane-wave PAW r²SCAN in our DFT code, at 0 K, with a smooth cutoff centred on 510 eV and no spin–orbit coupling. The slab has 212 atoms and 75 Å², with vacuum beyond it and a dipole correction. Its crystals share one plane lattice, at which each bulk was relaxed along the normal. Each lead's outer planes keep that bulk's spacing, and the upper ones move as one block. The rest was relaxed with 12 k-points in the plane and 0.2 eV of Gaussian smearing, without spin.", "search": "The film's atoms were placed at random and heated to 4750 K between frozen leads, at a chosen density, on the learned potential PET-MAD-XS. It was cooled at once or within up to 7 ps (with every mass set to 40 u), and then briefly warmed to 700 K with the leads and its thickness free. Of 45 such quenches, PET-MAD picked the lowest that kept both leads whole and were nowhere much ordered, or else the least ordered. r²SCAN relaxed 3, which can order one further, and its lowest is given. So they're small samples of a very fast quench, chosen against order, and neither the film's lowest form nor a deposited film.", "resistance": "Landauer transmission at zero bias between two semi-infinite perfect crystals, from plane-wave PAW DFT in our DFT code, in r²SCAN, PBEsol and LAK (the meta-GGA of Lebeda, Aschebrock and Kümmel), all on one structure. The junction's potential comes from a slab of 320 atoms, with about 15 Å or more of each crystal, k-points that span 38 Å or more, a Gaussian smearing of 0.1 eV and no search for lower electronic states. Each crystal's potential comes from a bulk run of its own. The plane waves fade out smoothly around 510 eV in r²SCAN, 480 eV in PBEsol and 570 eV in LAK. The conductance per area, G, is averaged over the electrons' energies at 300 K, with the atoms at rest, and is summed over 72 inequivalent k-points in r²SCAN, on a fixed mesh of 14×10. With G₁ and G₂ the perfect crystals' ballistic conductances, the specific resistance is 1/G − (1/G₁ + 1/G₂)/2, a formula that takes the arriving electrons' directions to be randomised. 1 fΩ m² is 10⁻¹⁵ Ω m².", "adhesion": "The stack is parted at the weakest rigid cut that was found, which may run through the film, along one of its faces or just inside a lead. The rigid work of separation leaves each half's atoms as they were. The potentials ranked 85 partings, and r²SCAN their best 3. The relaxed work is the same cut's, and is lowered by any energy that the quenched film frees by rearranging, so that cut or another may relax to much less. The whole film is also parted rigidly from each lead, which strips off any of its light atoms that have bonded to that lead, and can leave one with no neighbour. Each half keeps the stack's plane lattice, and for the relaxed work was shaken and relaxed by r²SCAN, with no search for reconstructions. The energies are single points with 24 k-points and 0.15 eV of smearing, extrapolated to none, each with a search for lower electronic states, which tries other magnetic orders in r²SCAN only. PBEsol and RPBE use r²SCAN's structures, scaled evenly to their own mean volume of the two leads."}, "checks_and_errors": {"resistance": "This method missed its lab check. On sharp joins of 27 pairs of elemental metals, the main method differed from the resistances measured in cold, mostly sputtered multilayers by a factor of 1.8 on average, with 16 too high, and several off by over threefold. A magnet counted by a quarter of the sum of its two spins' resistances. Without the 4 pairs that mix most in those samples the mean factor was 1.6. Where two pairs' measurements differ by over 75%, it ordered them rightly 83% of the time. Through a layer of h-BN it was many orders of magnitude under the one measurement, whose transferred sheet may not have been in clean contact. We found no usable measurement for a conducting liner, a residue or a compound's join. As a second code, SIESTA with TBtrans repeated 88 of our smaller junctions in PBEsol, on the same structures and by the same formula. Of those, 53 had a liner or residue, and 81 were drawn at random. It gave no result on 2 more. It hadn't finished 2 more. Our DFT code's whole resistance differed from SIESTA's by a median 1.9%, and by at most 17%.", "adhesion": "Works of adhesion missed our lab check, on 12 similar pairs, nearly all with Cu. Clean cells at 0 K differed from the measurements, most of which were made hot, by 99% of their size on average (10 too high).", "our_tests_of_these_stacks": "In 12 stacks without a quenched film, longer leads with refined k-points moved the resistance by under 4%, but by 9% through graphene, and in eight denser k-points moved the work by under 1%. The other samples show how much the arrangement matters. No wider repeat or slower quench was tried.", "limits": "Each sample is one small periodic patch, whose atoms are at rest. Semilocal functionals can make an oxide or a nitride conduct too well."}, "layers_in_r²SCAN": {"lower NiSi2": {"crystal": "fluorite", "surface_cells": 6, "principal_strains_in_the_plane_percent": [0.0, 0.0], "strain_along_the_normal_percent": 0.0}, "TiN": {"atoms": {"Ti": 34, "N": 34}, "atoms_per_nm2": 90.2, "range_of_their_heights_A": 9.13}, "upper NiSi2": {"crystal": "fluorite", "surface_cells": 6, "principal_strains_in_the_plane_percent": [0.0, 0.0], "strain_along_the_normal_percent": 0.0, "least_angle_between_its_closest_rows_and_those_of_the_crystal_below_deg": 0, "orientation": "the lower lead's, turned by 180° about the normal"}}, "resistance": {"by_method": {"r²SCAN": {"specific_resistance_fOhm_m2": 9.07, "conductance_per_fOhm_m2": 0.09231, "perfect_crystal's_ballistic_conductance_per_fOhm_m2": 0.567, "percent_of_channels_reflected": 83.7, "change_in_the_resistance_on_every_other_k_point_percent": -1.2}, "PBEsol": {"specific_resistance_fOhm_m2": 7.53, "conductance_per_fOhm_m2": 0.1095, "perfect_crystal's_ballistic_conductance_per_fOhm_m2": 0.621, "percent_of_channels_reflected": 82.4, "change_in_the_resistance_on_every_other_k_point_percent": 2.4}, "LAK": {"specific_resistance_fOhm_m2": 9.97, "conductance_per_fOhm_m2": 0.08471, "perfect_crystal's_ballistic_conductance_per_fOhm_m2": 0.546, "percent_of_channels_reflected": 84.5, "change_in_the_resistance_on_every_other_k_point_percent": -1.0}}, "range_across_methods_as_percent_of_their_mean": 27.6, "what_it_adds_to_a_via_of_10_by_10_nm_in_r²SCAN_ohm": 90.7}, "adhesion": {"the weakest cut": {"rigid_work_of_separation_J_m2": {"r²SCAN": 2.42, "PBEsol": 2.58, "RPBE": 1.83}, "relaxed_work_of_separation_J_m2": {"r²SCAN": 2.16, "PBEsol": 2.35, "RPBE": 1.62}, "where": "The cut leaves the film whole, and tears 12 Si + 6 Ni from the upper lead.", "work_functions_of_the_relaxed_faces_in_r²SCAN_eV": {"lower half": 4.83, "upper half": 4.58}}, "lower NiSi2 | TiN": {"rigid_work_of_parting_the_whole_film_from_that_lead_J_m2": {"r²SCAN": 2.72, "PBEsol": 2.86, "RPBE": 2.16}}, "TiN | upper NiSi2": {"rigid_work_of_parting_the_whole_film_from_that_lead_J_m2": {"r²SCAN": 2.96, "PBEsol": 3.14, "RPBE": 2.45}}}, "other_samples": [{"upper_lead's_orientation": "turned by 180° about the normal from the given form's", "r²SCAN_energy_over_the_given_form_J_m2": 0.062, "r²SCAN_specific_resistance_fOhm_m2": 6.8, "r²SCAN_rigid_work_of_separation_J_m2": 2.51, "r²SCAN_relaxed_work_of_separation_J_m2": 2.2, "notes": ["The film is disordered, apart from any layering.", "The cut leaves the film whole, and tears 12 Si + 6 Ni from the lower lead.", "As the halves relaxed, 1 of the film's 68 atoms moved by over 0.5 Å, and the furthest went 0.7 Å."]}, {"r²SCAN_energy_over_the_given_form_J_m2": 0.166, "r²SCAN_specific_resistance_fOhm_m2": 6.92, "r²SCAN_rigid_work_of_separation_J_m2": 2.35, "r²SCAN_relaxed_work_of_separation_J_m2": 2.04, "notes": ["The film is disordered, apart from any layering.", "The cut leaves the film whole, and tears 12 Si + 6 Ni from the lower lead.", "As the halves relaxed, none of the film's 68 atoms moved by over 0.5 Å, and the furthest went 0.4 Å."]}], "with_copper_for_comparison": {"Cu(111) | about 10 Å of melt-quenched TiN | Cu(111)": {"specific_resistance_fOhm_m2": {"r²SCAN": 4.5, "PBEsol": 4.15, "LAK": 4.62}, "rigid_work_of_separation_J_m2": {"r²SCAN": 2.14, "PBEsol": 2.34, "RPBE": 1.53}, "notes": ["The cut parts the whole film cleanly from the lower lead."]}}, "bonds_and_charges_in_r²SCAN": {"TiN": {"its_atoms": {"Ti": {"atoms": 34, "mean_bader_charge_e": 1.74}, "N": {"atoms": 34, "mean_bader_charge_e": -1.73}}, "their_neighbours": {"N-N": {"shortest_A": 2.47}, "N-Si": {"shortest_A": 1.76, "within_2.18_A": {"for_each_atom": 0.2, "mean_A": 1.78}}, "N-Ti": {"shortest_A": 1.84, "within_2.59_A": {"for_each_atom": 4.5, "mean_A": 2.06}}, "N-Ni": {"shortest_A": 3.03}, "Ti-N": {"shortest_A": 1.84, "within_2.59_A": {"for_each_atom": 4.5, "mean_A": 2.06}}, "Ti-Si": {"shortest_A": 2.51, "within_3.07_A": {"for_each_atom": 0.8, "mean_A": 2.8}}, "Ti-Ti": {"shortest_A": 2.72, "within_3.48_A": {"for_each_atom": 7.5, "mean_A": 3.02}}, "Ti-Ni": {"shortest_A": 2.66, "within_3.3_A": {"for_each_atom": 0.4, "mean_A": 2.94}}}, "the_leads'_atoms_that_it_touches_beyond_that_range": {"Si": {"atoms": 13, "mean_bader_charge_e": 0.41}, "Ni": {"atoms": 10, "mean_bader_charge_e": -1.02}}}, "the leads' deeper relaxed planes": {"lower NiSi2": {"Si": {"atoms": 18, "mean_bader_charge_e": 0.53}, "Ni": {"atoms": 6, "mean_bader_charge_e": -1.01}}, "upper NiSi2": {"Si": {"atoms": 17, "mean_bader_charge_e": 0.52}, "Ni": {"atoms": 6, "mean_bader_charge_e": -1.0}}}, "net_bader_charge_e_per_nm2": {"lower NiSi2": 1.4, "TiN": 0.7, "upper NiSi2": -2.1}}, "notes": ["The film is disordered, apart from any layering: in its most ordered slice of 16 heavy atoms, the strongest Bragg peak off the normal has 0.82 of a lattice's amplitude, against 0.70 for random places.", "Of its 34 N atoms, the lower lead bonds to 4 and the upper to 2.", "As the halves relaxed, none of the film's 68 atoms moved by over 0.5 Å, and the furthest went 0.1 Å."], "structure": {"about": "The relaxed slab. Its first 36 atoms and its next 36 are perfect crystal, which the lower and the upper lead continue.", "cell_A": [[7.6171, 0.0, 0.0], [1.9043, 9.8949, 0.0], [0.0, 0.0, 47.0]], "atoms_A": [["Si", 7.617, 4.398, 11.164], ["Si", 5.713, 7.696, 11.164], ["Si", 1.904, 1.099, 11.164], ["Si", 3.809, 4.398, 11.164], ["Si", 1.904, 7.696, 11.164], ["Si", 5.713, 1.099, 11.164], ["Ni", 7.617, 2.199, 10.387], ["Ni", 5.713, 5.497, 10.387], ["Ni", 3.809, 8.795, 10.387], ["Ni", 3.809, 2.199, 10.387], ["Ni", 1.904, 5.497, 10.387], ["Ni", 7.617, 8.795, 10.387], ["Si", 1.904, 3.298, 9.61], ["Si", 7.617, 6.597, 9.61], ["Si", 3.809, 0.0, 9.61], ["Si", 5.713, 3.298, 9.61], ["Si", 3.809, 6.597, 9.61], ["Si", 0.0, 0.0, 9.61], ["Si", 5.713, 5.497, 8.055], ["Si", 3.809, 8.795, 8.055], ["Si", 7.617, 2.199, 8.055], ["Si", 1.904, 5.497, 8.055], ["Si", 7.617, 8.795, 8.055], ["Si", 3.809, 2.199, 8.055], ["Ni", 5.713, 3.298, 7.277], ["Ni", 3.809, 6.597, 7.277], ["Ni", 0.0, 0.0, 7.277], ["Ni", 1.904, 3.298, 7.277], ["Ni", 7.617, 6.597, 7.277], ["Ni", 3.809, 0.0, 7.277], ["Si", 7.617, 4.398, 6.5], ["Si", 5.713, 7.696, 6.5], ["Si", 1.904, 1.099, 6.5], ["Si", 3.809, 4.398, 6.5], ["Si", 1.904, 7.696, 6.5], ["Si", 5.713, 1.099, 6.5], ["Si", 3.532, 3.564, 35.592], ["Si", 5.437, 0.266, 35.592], ["Si", 1.628, 6.862, 35.592], ["Si", 7.341, 3.564, 35.592], ["Si", 1.628, 0.266, 35.592], ["Si", 5.437, 6.862, 35.592], ["Ni", 5.437, 4.663, 36.369], ["Ni", 7.341, 1.365, 36.369], ["Ni", 3.532, 7.962, 36.369], ["Ni", 1.628, 4.663, 36.369], ["Ni", 3.532, 1.365, 36.369], ["Ni", 7.341, 7.962, 36.369], ["Si", 5.437, 2.464, 37.146], ["Si", 9.245, 9.061, 37.146], ["Si", 3.532, 5.763, 37.146], ["Si", 1.628, 2.464, 37.146], ["Si", 5.437, 9.061, 37.146], ["Si", 7.341, 5.763, 37.146], ["Si", 1.628, 4.663, 38.701], ["Si", 3.532, 1.365, 38.701], ["Si", 7.341, 7.962, 38.701], ["Si", 5.437, 4.663, 38.701], ["Si", 7.341, 1.365, 38.701], ["Si", 3.532, 7.962, 38.701], ["Ni", 3.532, 5.763, 39.479], ["Ni", 5.437, 2.464, 39.479], ["Ni", 9.245, 9.061, 39.479], ["Ni", 7.341, 5.763, 39.479], ["Ni", 1.628, 2.464, 39.479], ["Ni", 5.437, 9.061, 39.479], ["Si", 3.532, 3.564, 40.256], ["Si", 5.437, 0.266, 40.256], ["Si", 1.628, 6.862, 40.256], ["Si", 7.341, 3.564, 40.256], ["Si", 1.628, 0.266, 40.256], ["Si", 5.437, 6.862, 40.256], ["Si", 3.896, 2.247, 17.382], ["Si", 1.921, 5.42, 17.31], ["Si", 7.707, 8.622, 17.443], ["Si", 7.579, 2.219, 17.363], ["Si", 5.68, 5.549, 17.307], ["Si", 3.741, 8.775, 17.403], ["Ni", 5.733, 9.856, 16.656], ["Ni", 1.973, 3.218, 16.522], ["Ni", 7.63, 6.527, 16.573], ["Ni", 7.561, 0.02, 16.553], ["Ni", 5.738, 3.392, 16.513], ["Ni", 3.771, 6.609, 16.507], ["Si", 5.685, 1.137, 15.879], ["Si", 3.814, 4.414, 15.813], ["Si", 1.884, 7.721, 15.849], ["Si", 1.9, 1.036, 15.893], ["Si", 7.675, 4.354, 15.824], ["Si", 5.727, 7.687, 15.865], ["Si", 1.926, 3.27, 14.257], ["Si", 7.617, 6.58, 14.287], ["Si", 5.712, 9.88, 14.345], ["Si", 5.719, 3.323, 14.252], ["Si", 3.798, 6.602, 14.249], ["Si", 7.599, 0.003, 14.282], ["Ni", 1.905, 1.067, 13.489], ["Ni", 7.644, 4.388, 13.468], ["Ni", 5.719, 7.69, 13.49], ["Ni", 5.692, 1.113, 13.501], ["Ni", 3.809, 4.404, 13.46], ["Ni", 1.884, 7.705, 13.483], ["Si", 3.797, 2.194, 12.722], ["Si", 1.91, 5.504, 12.716], ["Si", 7.607, 8.806, 12.726], ["Si", 7.618, 2.184, 12.731], ["Si", 5.728, 5.492, 12.723], ["Si", 3.808, 8.782, 12.725], ["Si", 7.454, 1.484, 29.499], ["Si", 3.587, 7.977, 29.365], ["Si", 5.366, 4.47, 29.259], ["Si", 3.611, 1.408, 29.39], ["Si", 7.16, 7.899, 29.493], ["Si", 1.623, 4.69, 29.37], ["Ni", 1.72, 2.499, 30.159], ["Ni", 5.444, 9.128, 30.269], ["Ni", 7.269, 5.727, 30.071], ["Ni", 5.467, 2.433, 30.319], ["Ni", 9.22, 9.038, 30.191], ["Ni", 3.541, 5.74, 30.134], ["Si", 1.626, 0.262, 30.871], ["Si", 5.383, 6.864, 30.916], ["Si", 7.363, 3.582, 30.9], ["Si", 5.446, 0.271, 30.997], ["Si", 1.613, 6.833, 30.872], ["Si", 3.587, 3.584, 30.935], ["Si", 5.44, 2.461, 32.554], ["Si", 9.245, 9.059, 32.473], ["Si", 3.528, 5.749, 32.455], ["Si", 1.653, 2.475, 32.458], ["Si", 5.443, 9.074, 32.528], ["Si", 7.318, 5.759, 32.418], ["Ni", 7.363, 3.573, 33.248], ["Ni", 1.624, 0.276, 33.253], ["Ni", 5.431, 6.857, 33.253], ["Ni", 3.533, 3.572, 33.285], ["Ni", 5.449, 0.257, 33.316], ["Ni", 1.614, 6.843, 33.231], ["Si", 7.354, 1.372, 34.037], ["Si", 3.52, 7.96, 34.02], ["Si", 5.448, 4.665, 34.038], ["Si", 3.532, 1.366, 34.036], ["Si", 7.341, 7.948, 34.038], ["Si", 1.632, 4.664, 34.045], ["Ti", 6.783, 4.029, 22.187], ["Ti", 3.37, 0.194, 23.937], ["N", 2.035, 1.621, 20.286], ["Ti", 1.574, 5.667, 25.072], ["N", 5.046, 3.767, 21.175], ["Ti", 1.177, 5.558, 20.694], ["N", 7.614, 5.656, 26.455], ["N", 5.499, 5.692, 19.09], ["Ti", 2.692, 1.813, 26.366], ["N", 3.275, 5.906, 23.914], ["N", 8.158, 7.487, 21.374], ["Ti", 0.654, 0.378, 23.381], ["Ti", 5.363, 2.699, 26.886], ["Ti", 7.695, 1.0, 26.108], ["Ti", 1.588, 3.167, 19.155], ["N", 5.601, 7.77, 26.173], ["Ti", 4.922, 7.106, 24.391], ["Ti", 2.562, 8.262, 25.737], ["N", 6.226, 8.367, 23.443], ["Ti", 5.855, 3.691, 19.413], ["N", 2.203, 5.074, 19.023], ["Ti", 4.869, 0.356, 19.115], ["Ti", 5.896, 6.078, 27.275], ["N", 1.745, 1.297, 24.65], ["N", 2.637, 9.323, 21.636], ["N", 7.457, 2.176, 22.72], ["Ti", 8.129, 3.657, 27.105], ["Ti", 6.872, 7.125, 19.563], ["Ti", 4.013, 5.111, 22.256], ["Ti", 7.014, 9.21, 21.766], ["N", 8.765, 7.485, 24.321], ["Ti", 3.755, 3.939, 24.701], ["Ti", 3.645, 6.423, 19.285], ["N", 2.694, 6.577, 26.625], ["N", 5.715, 5.555, 23.202], ["N", 5.924, 8.778, 20.239], ["Ti", 6.551, 4.7, 24.966], ["N", 3.575, 9.879, 26.746], ["N", 3.652, 8.591, 24.015], ["Ti", 7.763, 1.583, 20.903], ["N", 8.625, 8.884, 26.84], ["Ti", 2.476, 7.5, 22.785], ["Ti", 9.218, 8.614, 20.072], ["Ti", 4.2, 9.615, 20.532], ["N", 4.108, 1.064, 27.675], ["N", 7.741, 3.701, 20.393], ["Ti", 7.416, 8.537, 25.212], ["Ti", 7.363, 6.717, 23.023], ["N", 3.355, 8.465, 19.09], ["N", 8.153, 4.88, 23.458], ["N", 7.034, 2.856, 25.472], ["Ti", 5.055, 9.08, 27.491], ["Ti", 5.833, 0.07, 28.152], ["N", 4.487, 1.044, 22.579], ["Ti", 1.162, 3.089, 24.069], ["N", 7.059, 1.815, 27.821], ["Ti", 3.7, 2.386, 21.427], ["Ti", 5.84, 1.829, 24.014], ["N", 3.083, 6.413, 21.157], ["N", 6.323, 0.4, 20.31], ["Ti", 3.271, 4.852, 27.311], ["N", 4.397, 2.291, 19.075], ["N", 4.286, 2.004, 25.185], ["N", 2.944, 3.45, 22.834], ["N", 2.169, 3.809, 25.902], ["N", 6.682, 0.173, 24.501], ["Ti", 8.675, 6.865, 27.727], ["N", 4.901, 4.801, 26.113]]}, "run_times": ["r²SCAN relaxation of a bulk crystal, in our DFT code (3 atoms): 10 s on 16 vCPUs (AMD EPYC).", "r²SCAN relaxation of the bulk crystals on their common plane lattice, in our DFT code (3 atoms): 23 s on 16 vCPUs (Intel Xeon).", "melting and quenching of the film with the learned potentials PET-MAD-XS and PET-MAD (212 atoms): 2,013 s on 16 vCPUs (AMD EPYC).", "r²SCAN relaxation of the stack, in our DFT code, 3 runs (212 atoms): 59 to 68 s each on one H100.", "r²SCAN single point, in our DFT code, 15 runs (140 to 212 atoms): 90 to 392 s each on one H100.", "search for the weakest rigid cut with the learned potentials PET-MAD-XS and PET-MAD, 3 runs (212 atoms): 240 to 246 s each on 16 vCPUs (AMD EPYC).", "r²SCAN single point, in our DFT code, 12 runs (54 to 72 atoms): 494 to 1,440 s each on 16 vCPUs (AMD EPYC, AMD EPYC 9755, Intel Xeon).", "r²SCAN relaxation of one of the parted halves, in our DFT code, 3 runs (158 atoms): 25 to 28 s each on one H100.", "PBEsol relaxation of a bulk crystal, in our DFT code (3 atoms): 7 s on 16 vCPUs (AMD EPYC).", "PBEsol single point, in our DFT code, 5 runs (140 to 212 atoms): 51 to 93 s each on one H100.", "RPBE relaxation of a bulk crystal, in our DFT code (3 atoms): 9 s on 16 vCPUs (AMD EPYC).", "RPBE single point, in our DFT code, 5 runs (140 to 212 atoms): 56 to 93 s each on one H100.", "r²SCAN relaxation of one of the parted halves, in our DFT code, 3 runs (54 atoms): 70 to 128 s each on 16 vCPUs (AMD EPYC, AMD EPYC 9755).", "PBEsol single point, in our DFT code, 4 runs (54 to 72 atoms): 344 to 2,305 s each on 16 vCPUs (AMD EPYC 9755, Intel Xeon).", "RPBE single point, in our DFT code, 4 runs (54 to 72 atoms): 207 to 1,854 s each on 16 vCPUs (AMD EPYC, Intel Xeon).", "r²SCAN transmission in our DFT code, 3 runs (320 atoms): 122 to 129 s each on one H100.", "PBEsol transmission in our DFT code (320 atoms): 129 s on one H100.", "LAK transmission in our DFT code (320 atoms): 181 s on one H100."]}